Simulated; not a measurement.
{"formula": "Sr2Pd7", "space_group": "R-3m", "property": "relaxed structure and formation energy", "method": {"name": "r²SCAN", "program": "dft", "known_error": "On alloys and other crystals with few anions or none in our tests, it missed measured formation enthalpies by 0.05 eV per atom and volumes by 1.5% on average. Its competing phases and elements may have used any of our builds. Put on one zero, their energies agreed within 0.13 meV per atom in nine of ten, but about one magnetic run in fifty ended in another state."}, "notes": ["A learned potential took the relaxation's first steps, and DFT finished it. No distortion of lower symmetry was looked for, except any that an order of spins or orbitals brings, so the crystal may be unstable against one.", "The hull is built from a list of measured and predicted phases of these elements, in the same method. Most of those were relaxed by a learned potential and then loosely by DFT, which in a few left the potential's cell as it was.", "In our tests the cohesive energies of 22 transition metals missed by 0.4 eV per atom on average, and a compound carries its elements' errors in proportion.", "The states at the Fermi level are averaged over about 0.1 eV.", "A label such as Sr1 counts that element's sites, in the structure's order.", "Our list of phases has no other structure of this formula, so none was compared."], "caution": "Some of these results are doubtful; see the notes after them.", "values": {"formation_energy_eV_per_atom": -0.489, "energy_above_hull_meV_per_atom": 0, "cohesive_energy_eV_per_atom": 4.08, "band_gap_eV": 0.0, "states_at_fermi_level_per_eV_per_atom": 0.78, "unenhanced_sommerfeld_coefficient_mJ_per_K2_per_mol_of_atoms": 1.83, "density_g_per_cm3": 8.89, "volume_Å3_per_atom": 19.09, "magnetic_order": "ferromagnetic", "kind_of_order_is_decided_in_this_method": false, "net_moment_μB_per_formula_unit": 0.42, "dimensions_of_bonding": 3, "is_polar": false, "nearest_neighbours_Å": {"Pd–Pd": 2.7, "Sr–Pd": 3.11}, "neighbours": {"Sr1": "12 Pd (6 at 3.11, 3 at 3.24 and 3 at 3.39 Å) and 4 Sr (3 at 3.50 and 1 at 3.88 Å)", "Sr2": "18 Pd (6 at 3.16, 6 at 3.40 and 6 at 3.63 Å) and 2 Sr at 3.88 and 4.05 Å", "Pd1": "6 Pd at 2.75 Å and 6 Sr at 3.24 Å [icosahedron]", "Pd2 and Pd3": "9 Pd (6 at 2.70 to 2.73 and 3 at 3.15 Å) and 3 Sr at 3.16 Å", "Pd4": "8 Pd (2 at 2.70, 2 at 2.71 and 4 at 2.73 Å) and 4 Sr at 3.40 Å [icosahedron]", "Pd5": "7 Pd at 2.70 to 2.75 Å and 5 Sr (2 at 3.11, 1 at 3.39 and 2 at 3.63 Å) [icosahedron]"}, "lowest_mixture_of_other_formulas": [{"formula": "Sr5Pd19", "space_group": "P6_3/mmc", "share_of_atoms": 0.667, "formation_energy_eV_per_atom": -0.462, "structure_is_from": "OQMD"}, {"formula": "SrPd3", "space_group": "R-3m", "share_of_atoms": 0.333, "formation_energy_eV_per_atom": -0.54, "structure_is_from": "Alexandria"}], "energy_above_that_mixture_meV_per_atom": -1}, "structure": {"cell": {"a": 5.458, "c": 39.958}, "sites": [["Sr", "6c", 0, 0, 0.3523], ["Sr", "6c", 0, 0, 0.4493], ["Pd", "3a", 0, 0, 0], ["Pd", "6c", 0, 0, 0.1118], ["Pd", "6c", 0, 0, 0.222], ["Pd", "9d", 0.5, 0, 0.5], ["Pd", "18h", 0.1659, 0.8341, 0.7229]], "relaxed_in": "r²SCAN", "before_relaxation": {"source": "a calculated one from the Alexandria database", "space_group": "R-3m", "cell": {"a": 5.513, "c": 40.378}, "sites": [["Sr", "6c", 0, 0, 0.3523], ["Sr", "6c", 0, 0, 0.4493], ["Pd", "3a", 0, 0, 0], ["Pd", "6c", 0, 0, 0.1117], ["Pd", "6c", 0, 0, 0.222], ["Pd", "9d", 0.5, 0, 0.5], ["Pd", "18h", 0.1658, 0.8342, 0.7228]]}}, "notes_on_the_results": {"notes": ["The formation energy is relative to fcc Sr (ferromagnetic in r²SCAN, unlike the real metal; the moments lower that metal by about 8 meV per Sr atom) and fcc Pd (ferromagnetic in r²SCAN, unlike the real metal; the moments lower that metal by about 10 meV per Pd atom).", "The relaxed crystal is itself among the listed phases, one from Alexandria.", "The magnetic order is undecided, since the lowest states are too close to rank with confidence. DFT often gives a metal weak moments that the real one lacks, so this one's may not be real."]}, "run_times": {"relaxation_and_ground_state": ["The learned potential PET-MAD, first guess at the structure, which DFT may not use (18 atoms): 14 s on 4 vCPUs (Intel Xeon).", "r²SCAN single point, 2 runs (18 atoms): 19 s (100 k-points, light settings) and 34 s (49 k-points, spin-polarised) on 4 vCPUs (Intel Xeon).", "r²SCAN single point, 12 runs (18 atoms): from 5 s (100 k-points, spin-polarised, light settings) to 33 s (338 k-points, spin-polarised) on 16 vCPUs, summing to 2.6 min.", "r²SCAN relaxation (18 atoms, 121 k-points, spin-polarised, 4 steps): 17 s on 16 vCPUs (AMD EPYC).", "r²SCAN single point with band energies (18 atoms, 338 k-points, bands at 94 k-points, spin-polarised): 60 s on 16 vCPUs (Intel Xeon).", "Together these used 66 vCPU-minutes."]}}